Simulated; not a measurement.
{"material": "amorphous Al₀.₇Si₀.₃O₁.₆₅ on Si", "family": "amorphous insulators on silicon, germanium and other cubic channels", "design": {"channel": "Si", "host": "Al", "guest": "Si", "share": 0.3, "nitrogen": 0}, "what": "one periodic stack of amorphous Al₀.₇Si₀.₃O₁.₆₅ and Si(001), with two interfaces", "formula": "Al36O100Si103", "method": "A stack is periodic, with two abrupt interfaces on Si(001), and has no native oxide, interlayer, hydrogen or fixed charge. The insulator has just enough extra anions to take the electrons of the faces' cut bonds. The insulator was melted and quenched between the faces by the learned potential PET-MAD, with every mass set to 25 u, under restraints that keep the channel whole, its back bonds free of anions, the anions apart and the film unpolarised. Then r²SCAN relaxed it for up to about eight steps at one k-point, with the channel's inner planes held, and lined up the two sides by the potentials at their atoms. The insulator's edges are medians over 6 cells of the glass alone, which PET-MAD quenched and r²SCAN relaxed. They are from PBE0 with 1/ε∞ of exact exchange, in one snapshot of PET-MAD's zero-point and 300 K vibrations. The channel's edges are HSE06's at r²SCAN's lattice, with the valence edge raised as spin–orbit coupling raises r²SCAN's. The code is our DFT code, but for the channel's lattice and spin–orbit shift and the glass's ε∞, which are VASP's.", "check_against_measurements": {"summary": "This method failed its check, against internal photoemission from one group on 12 channels and photoemission from seven groups on silicon. Between channels, a change in the insulator's conduction edge over the channel's valence edge was 0.68 eV off (root mean square), where 0.5 was allowed and predicting no change gives 0.70. A change of insulator was 0.69 eV off for electrons, against 0.64, and 0.87 for holes, against 0.92. Without silica, both were about twice as far off as predicting no change. Against internal photoemission, the conduction edges of insulators other than silica lay 0.5 eV too low on silicon, on average, and 0.5 eV too high on germanium. Barriers for holes were 0.7 eV too high on average, and Al₂O₃'s and HfO₂'s on silicon 0.9 to 2.3 eV too high. Nine of the alloy channels weren't compared, SiGe among them. The channel's gap, which the barrier for electrons subtracts, is unchecked, as are the density, the permittivity and the bonds.", "properties": {}}, "caveats": ["The potential feels no long-range field, and it sets where the ions near the interface end up, and so the interface's dipole. Melting eight pairs again in r²SCAN moved their mean barriers by up to 0.7 eV, and the standard errors leave that out.", "A stack has a gap if r²SCAN gives it over 0.3 eV at its one k-point. The others are averaged in, and the mean is unsound if they are the majority.", "By our own rule, a cell is partly crystallised if its cations' strongest Bragg peak is over half a perfect crystal's. Glassy ones have 0.15 to 0.4 of it, and some lie between.", "The hybrid's gaps of these glasses can miss those of real films by about 2 eV either way. Silica's is 9.9 eV against a measured 8.9 (Afanas'ev and Stesmans, 2000)."], "why_null": "On silicon, melts by this potential put the conduction edges of Al₂O₃, AlN and ZrO₂ 0.9 to 1.7 eV below those from internal photoemission, so such melts' barriers are left null where the cations are mostly Al or mostly Zr.", "against_photoemission": "This very pair wasn't compared. In the check's Al₂O₃ on Si, the insulator's conduction edge over the channel's valence edge is 1.37 eV below the median of 4 series of measurements (whose values span 0.6 eV), and the barrier for holes is 1.87 eV above the median of 6 series of measurements (whose values span 1.0 eV). This design may miss by another amount.", "this_stack": {"electron_barrier_ev": null, "hole_barrier_ev": null, "r2scan_gap_at_one_k_point_ev": 1.053}, "mean_of_all_stacks": {"electron_barrier_ev": null, "hole_barrier_ev": null, "percent_with_a_gap": 100.0}, "partly_crystallised": false, "strongest_bragg_peak_of_the_cations": 0.28, "mean_atom_of_the_channel_faces": {"bonds_to_insulator_anions": 2.0, "bonds_to_insulator_cations": 0.0, "bonds_along_the_face": 0.0, "share_with_under_four_bonds": 0.0}, "largest_force_left_ev_angstrom": 0.082, "quench_ps": 13.8, "structure_from_learned_potential": {"lattice_angstrom": [[10.88, 0.0, 0.0], [0.0, 10.88, 0.0], [0.0, 0.0, 32.55]], "sites_fractional": [["Si", 0.9734, 0.9838, 0.4226], ["Si", 0.2674, 0.2701, 0.4156], ["Si", 0.0183, 0.525, 0.421], ["Si", 0.2203, 0.7336, 0.4179], ["Si", 0.5295, 0.0251, 0.4156], ["Si", 0.7353, 0.2282, 0.419], ["Si", 0.4736, 0.4774, 0.4195], ["Si", 0.7628, 0.7807, 0.4217], ["Si", 0.1223, 0.3814, 0.3771], ["Si", 0.3771, 0.1262, 0.3762], ["Si", 0.1148, 0.8774, 0.3778], ["Si", 0.3691, 0.6242, 0.3779], ["Si", 0.6236, 0.3736, 0.3788], ["Si", 0.8739, 0.1222, 0.3766], ["Si", 0.6304, 0.88, 0.3746], ["Si", 0.8716, 0.631, 0.3802], ["Si", 0.0003, 0.2496, 0.3357], ["Si", 0.2471, 0.9991, 0.336], ["Si", 0.9961, 0.7496, 0.335], ["Si", 0.2498, 0.5005, 0.334], ["Si", 0.5012, 0.2521, 0.3343], ["Si", 0.7529, 0.002, 0.3328], ["Si", 0.4998, 0.7493, 0.336], ["Si", 0.7493, 0.5022, 0.337], ["Si", 0.125, 0.125, 0.2925], ["Si", 0.375, 0.375, 0.2925], ["Si", 0.125, 0.625, 0.2925], ["Si", 0.375, 0.875, 0.2925], ["Si", 0.625, 0.125, 0.2925], ["Si", 0.875, 0.375, 0.2925], ["Si", 0.625, 0.625, 0.2925], ["Si", 0.875, 0.875, 0.2925], ["Si", 0.0, 0.0, 0.2507], ["Si", 0.25, 0.25, 0.2507], ["Si", 0.0, 0.5, 0.2507], ["Si", 0.25, 0.75, 0.2507], ["Si", 0.5, 0.0, 0.2507], ["Si", 0.75, 0.25, 0.2507], ["Si", 0.5, 0.5, 0.2507], ["Si", 0.75, 0.75, 0.2507], ["Si", 0.125, 0.375, 0.2089], ["Si", 0.375, 0.125, 0.2089], ["Si", 0.125, 0.875, 0.2089], ["Si", 0.375, 0.625, 0.2089], ["Si", 0.625, 0.375, 0.2089], ["Si", 0.875, 0.125, 0.2089], ["Si", 0.625, 0.875, 0.2089], ["Si", 0.875, 0.625, 0.2089], ["Si", 0.0, 0.25, 0.1671], ["Si", 0.25, 0.0, 0.1671], ["Si", 0.0, 0.75, 0.1671], ["Si", 0.25, 0.5, 0.1671], ["Si", 0.5, 0.25, 0.1671], ["Si", 0.75, 0.0, 0.1671], ["Si", 0.5, 0.75, 0.1671], ["Si", 0.75, 0.5, 0.1671], ["Si", 0.125, 0.125, 0.1253], ["Si", 0.375, 0.375, 0.1253], ["Si", 0.125, 0.625, 0.1253], ["Si", 0.375, 0.875, 0.1253], ["Si", 0.625, 0.125, 0.1253], ["Si", 0.875, 0.375, 0.1253], ["Si", 0.625, 0.625, 0.1253], ["Si", 0.875, 0.875, 0.1253], ["Si", 0.0056, 0.995, 0.0826], ["Si", 0.2522, 0.2495, 0.0846], ["Si", 0.0031, 0.4995, 0.0835], ["Si", 0.2461, 0.7504, 0.0806], ["Si", 0.4974, 0.0034, 0.084], ["Si", 0.7513, 0.2501, 0.0841], ["Si", 0.4954, 0.5034, 0.0832], ["Si", 0.7484, 0.7539, 0.0858], ["Si", 0.1361, 0.3792, 0.0426], ["Si", 0.3725, 0.1242, 0.0416], ["Si", 0.1214, 0.8681, 0.035], ["Si", 0.3726, 0.6288, 0.0381], ["Si", 0.6234, 0.3735, 0.044], ["Si", 0.8847, 0.1312, 0.044], ["Si", 0.6287, 0.8846, 0.0445], ["Si", 0.8732, 0.6281, 0.0459], ["Si", 0.0268, 0.2409, 0.0029], ["Si", 0.2261, 0.027, 0.9984], ["Si", 0.961, 0.7576, 0.996], ["Si", 0.2819, 0.4689, 0.9973], ["Si", 0.4889, 0.2631, 0.002], ["Si", 0.7795, 0.9865, 0.0054], ["Si", 0.523, 0.7463, 0.0033], ["Si", 0.7222, 0.5293, 0.008], ["O", 0.5621, 0.9539, 0.6489], ["O", 0.5012, 0.8075, 0.9588], ["O", 0.5562, 0.2002, 0.9619], ["O", 0.5648, 0.6568, 0.7663], ["O", 0.7367, 0.5114, 0.6], ["Si", 0.2129, 0.7217, 0.8701], ["Si", 0.7482, 0.6348, 0.6849], ["O", 0.2573, 0.0595, 0.706], ["O", 0.7332, 0.3133, 0.7008], ["Al", 0.8906, 0.507, 0.6136], ["O", 0.2241, 0.2247, 0.4624], ["O", 0.5629, 0.0273, 0.8195], ["O", 0.704, 0.1562, 0.627], ["Si", 0.8321, 0.7677, 0.8589], ["O", 0.1218, 0.1327, 0.9883], ["O", 0.2656, 0.755, 0.5695], ["Al", 0.3159, 0.0655, 0.9079], ["O", 0.3333, 0.2869, 0.7256], ["Si", 0.9037, 0.3129, 0.9201], ["O", 0.2949, 0.2725, 0.8256], ["O", 0.2184, 0.8134, 0.7334], ["O", 0.8013, 0.1264, 0.8236], ["O", 0.2319, 0.7697, 0.6495], ["Si", 0.5899, 0.4002, 0.8056], ["O", 0.9558, 0.6865, 0.9517], ["O", 0.9133, 0.4599, 0.8994], ["O", 0.9398, 0.1976, 0.8906], ["Al", 0.4999, 0.6047, 0.7188], ["Al", 0.3343, 0.3164, 0.495], ["Al", 0.4785, 0.9044, 0.8395], ["Si", 0.8014, 0.3078, 0.7434], ["O", 0.4571, 0.7337, 0.5123], ["Al", 0.2418, 0.4196, 0.7079], ["O", 0.0205, 0.2754, 0.5174], ["O", 0.0278, 0.4855, 0.5847], ["Al", 0.5353, 0.9774, 0.7666], ["Al", 0.6491, 0.1466, 0.8393], ["O", 0.752, 0.6723, 0.8907], ["O", 0.2033, 0.9572, 0.8062], ["O", 0.4748, 0.1218, 0.5823], ["O", 0.992, 0.0181, 0.8361], ["O", 0.313, 0.7135, 0.9056], ["O", 0.9497, 0.1843, 0.6725], ["O", 0.4722, 0.0986, 0.7418], ["O", 0.3312, 0.5601, 0.7118], ["Al", 0.3263, 0.337, 0.7776], ["O", 0.1484, 0.5835, 0.8813], ["O", 0.2693, 0.8036, 0.4581], ["O", 0.7791, 0.0035, 0.6984], ["Si", 0.0412, 0.3783, 0.7799], ["O", 0.62, 0.5064, 0.8377], ["O", 0.1224, 0.2511, 0.5994], ["O", 0.5183, 0.5337, 0.4617], ["Si", 0.4048, 0.7883, 0.5569], ["O", 0.7854, 0.6875, 0.7326], ["O", 0.681, 0.7361, 0.4597], ["O", 0.0311, 0.0513, 0.4625], ["Si", 0.1854, 0.8231, 0.6056], ["O", 0.658, 0.8829, 0.7577], ["Al", 0.0024, 0.5399, 0.8608], ["O", 0.4351, 0.1975, 0.5119], ["O", 0.8041, 0.2701, 0.4596], ["O", 0.2237, 0.4951, 0.9517], ["Al", 0.1049, 0.158, 0.4927], ["Al", 0.3618, 0.0848, 0.5448], ["O", 0.4255, 0.8712, 0.7894], ["O", 0.0403, 0.8037, 0.6011], ["Al", 0.4369, 0.8064, 0.9118], ["O", 0.1819, 0.0886, 0.8741], ["Al", 0.2901, 0.7185, 0.6941], ["Al", 0.8593, 0.0633, 0.8701], ["O", 0.6259, 0.1305, 0.4312], ["O", 0.8701, 0.8761, 0.9906], ["Si", 0.6939, 0.4663, 0.5553], ["Al", 0.588, 0.6459, 0.4909], ["Al", 0.9213, 0.0614, 0.7066], ["O", 0.4798, 0.9607, 0.4565], ["O", 0.969, 0.4643, 0.4618], ["O", 0.1356, 0.3894, 0.6734], ["O", 0.7742, 0.4996, 0.9632], ["O", 0.5562, 0.2831, 0.8384], ["Al", 0.1482, 0.2379, 0.8511], ["Al", 0.1381, 0.9566, 0.7139], ["Si", 0.3765, 0.1467, 0.7071], ["Al", 0.3939, 0.86, 0.4825], ["O", 0.8549, 0.1699, 0.7504], ["O", 0.3714, 0.3687, 0.4399], ["Al", 0.106, 0.3723, 0.5579], ["Si", 0.6878, 0.7417, 0.7651], ["O", 0.7072, 0.3513, 0.7803], ["Al", 0.0405, 0.2996, 0.6442], ["Al", 0.8945, 0.3567, 0.4926], ["O", 0.199, 0.1039, 0.535], ["Al", 0.2707, 0.8277, 0.7851], ["O", 0.3893, 0.3673, 0.9873], ["O", 0.4507, 0.7423, 0.6905], ["O", 0.3926, 0.1983, 0.9017], ["O", 0.2525, 0.7146, 0.8228], ["O", 0.7369, 0.7366, 0.8173], ["Al", 0.7943, 0.0727, 0.5861], ["Si", 0.2322, 0.4665, 0.9032], ["Al", 0.4088, 0.3062, 0.8654], ["O", 0.4912, 0.7714, 0.5953], ["Si", 0.6802, 0.1649, 0.9377], ["O", 0.8029, 0.9291, 0.6152], ["Al", 0.5411, 0.1078, 0.6312], ["O", 0.6836, 0.1086, 0.8909], ["O", 0.8123, 0.4115, 0.5322], ["O", 0.5883, 0.3592, 0.5555], ["O", 0.1442, 0.354, 0.8881], ["Al", 0.7189, 0.9211, 0.6606], ["O", 0.366, 0.4518, 0.8834], ["O", 0.983, 0.3152, 0.9618], ["O", 0.2457, 0.3837, 0.5311], ["O", 0.8683, 0.5932, 0.6614], ["O", 0.207, 0.9746, 0.604], ["O", 0.4627, 0.4198, 0.7813], ["O", 0.5307, 0.7704, 0.8662], ["O", 0.1252, 0.6258, 0.4327], ["O", 0.7619, 0.2878, 0.9332], ["Al", 0.9451, 0.1061, 0.7902], ["Al", 0.6305, 0.6534, 0.852], ["Si", 0.128, 0.9691, 0.8475], ["O", 0.3988, 0.9449, 0.884], ["O", 0.0161, 0.47, 0.816], ["O", 0.8932, 0.3525, 0.6304], ["O", 0.1801, 0.4093, 0.7617], ["O", 0.4427, 0.1775, 0.6651], ["O", 0.0219, 0.9501, 0.6748], ["Al", 0.5284, 0.7937, 0.6458], ["O", 0.7431, 0.0537, 0.9624], ["O", 0.2849, 0.995, 0.9541], ["Al", 0.8462, 0.5911, 0.9291], ["O", 0.9633, 0.0596, 0.589], ["O", 0.6836, 0.7604, 0.663], ["Al", 0.8003, 0.2528, 0.6573], ["O", 0.9544, 0.6908, 0.8533], ["O", 0.3866, 0.9276, 0.534], ["Al", 0.1203, 0.0972, 0.5834], ["O", 0.0235, 0.0202, 0.749], ["O", 0.8699, 0.8803, 0.4364], ["O", 0.1334, 0.8488, 0.8767], ["O", 0.0509, 0.24, 0.8044], ["Al", 0.5766, 0.2064, 0.5451], ["O", 0.9308, 0.3866, 0.7475], ["O", 0.8272, 0.9033, 0.8756], ["O", 0.6463, 0.5894, 0.5338], ["O", 0.6258, 0.5508, 0.6923], ["O", 0.7056, 0.1114, 0.5451], ["Al", 0.9645, 0.9241, 0.6235], ["O", 0.6195, 0.6338, 0.9978]]}, "structure_after_r2scan": {"lattice_angstrom": [[10.88, 0.0, 0.0], [0.0, 10.88, 0.0], [0.0, 0.0, 32.55]], "sites_fractional": [["Si", 0.9746, 0.9835, 0.4203], ["Si", 0.2685, 0.2711, 0.4137], ["Si", 0.0191, 0.5244, 0.4192], ["Si", 0.2205, 0.7326, 0.4162], ["Si", 0.5285, 0.027, 0.4144], ["Si", 0.7354, 0.2283, 0.4173], ["Si", 0.4744, 0.4786, 0.4173], ["Si", 0.7642, 0.7817, 0.4202], ["Si", 0.1218, 0.381, 0.3762], ["Si", 0.3769, 0.1262, 0.3752], ["Si", 0.1161, 0.8772, 0.3769], ["Si", 0.3692, 0.6246, 0.3769], ["Si", 0.6242, 0.3744, 0.378], ["Si", 0.8742, 0.1227, 0.3758], ["Si", 0.6292, 0.8801, 0.3744], ["Si", 0.871, 0.6306, 0.3798], ["Si", 0.0003, 0.2492, 0.3349], ["Si", 0.2472, 0.9988, 0.3351], ["Si", 0.9959, 0.749, 0.3346], ["Si", 0.25, 0.5001, 0.3334], ["Si", 0.5017, 0.2525, 0.3337], ["Si", 0.7524, 0.0015, 0.3324], ["Si", 0.5002, 0.7495, 0.3353], ["Si", 0.7498, 0.5025, 0.3362], ["Si", 0.125, 0.125, 0.2925], ["Si", 0.375, 0.375, 0.2925], ["Si", 0.125, 0.625, 0.2925], ["Si", 0.375, 0.875, 0.2925], ["Si", 0.625, 0.125, 0.2925], ["Si", 0.875, 0.375, 0.2925], ["Si", 0.625, 0.625, 0.2925], ["Si", 0.875, 0.875, 0.2925], ["Si", 0.0, 0.0, 0.2507], ["Si", 0.25, 0.25, 0.2507], ["Si", 0.0, 0.5, 0.2507], ["Si", 0.25, 0.75, 0.2507], ["Si", 0.5, 0.0, 0.2507], ["Si", 0.75, 0.25, 0.2507], ["Si", 0.5, 0.5, 0.2507], ["Si", 0.75, 0.75, 0.2507], ["Si", 0.125, 0.375, 0.2089], ["Si", 0.375, 0.125, 0.2089], ["Si", 0.125, 0.875, 0.2089], ["Si", 0.375, 0.625, 0.2089], ["Si", 0.625, 0.375, 0.2089], ["Si", 0.875, 0.125, 0.2089], ["Si", 0.625, 0.875, 0.2089], ["Si", 0.875, 0.625, 0.2089], ["Si", 0.0, 0.25, 0.1671], ["Si", 0.25, 0.0, 0.1671], ["Si", 0.0, 0.75, 0.1671], ["Si", 0.25, 0.5, 0.1671], ["Si", 0.5, 0.25, 0.1671], ["Si", 0.75, 0.0, 0.1671], ["Si", 0.5, 0.75, 0.1671], ["Si", 0.75, 0.5, 0.1671], ["Si", 0.125, 0.125, 0.1253], ["Si", 0.375, 0.375, 0.1253], ["Si", 0.125, 0.625, 0.1253], ["Si", 0.375, 0.875, 0.1253], ["Si", 0.625, 0.125, 0.1253], ["Si", 0.875, 0.375, 0.1253], ["Si", 0.625, 0.625, 0.1253], ["Si", 0.875, 0.875, 0.1253], ["Si", 0.006, 0.9935, 0.0824], ["Si", 0.254, 0.2473, 0.0837], ["Si", 0.0037, 0.4984, 0.0833], ["Si", 0.2477, 0.7481, 0.0804], ["Si", 0.4988, 0.0017, 0.0836], ["Si", 0.7525, 0.2483, 0.0837], ["Si", 0.4968, 0.501, 0.0832], ["Si", 0.7492, 0.7528, 0.0855], ["Si", 0.1342, 0.3756, 0.0416], ["Si", 0.3745, 0.1204, 0.0398], ["Si", 0.1208, 0.8642, 0.0347], ["Si", 0.3735, 0.6239, 0.0376], ["Si", 0.6231, 0.3706, 0.0435], ["Si", 0.8842, 0.1275, 0.0429], ["Si", 0.6281, 0.881, 0.0434], ["Si", 0.8724, 0.6248, 0.0454], ["Si", 0.0296, 0.2328, 0.0019], ["Si", 0.2269, 0.0197, 0.9977], ["Si", 0.9593, 0.754, 0.9957], ["Si", 0.2822, 0.4636, 0.997], ["Si", 0.4901, 0.2617, 0.0005], ["Si", 0.7798, 0.9817, 0.0044], ["Si", 0.5252, 0.739, 0.0026], ["Si", 0.7223, 0.5247, 0.0074], ["O", 0.5618, 0.9456, 0.6469], ["O", 0.4971, 0.8003, 0.9583], ["O", 0.5624, 0.2063, 0.9596], ["O", 0.5606, 0.6394, 0.7632], ["O", 0.7445, 0.5176, 0.5978], ["Si", 0.2132, 0.708, 0.8682], ["Si", 0.7475, 0.6258, 0.6831], ["O", 0.2544, 0.0462, 0.7041], ["O", 0.7312, 0.3052, 0.6993], ["Al", 0.8955, 0.5031, 0.613], ["O", 0.227, 0.2239, 0.4609], ["O", 0.5617, 0.0114, 0.8185], ["O", 0.7028, 0.1476, 0.6259], ["Si", 0.8294, 0.7547, 0.8569], ["O", 0.1254, 0.127, 0.9859], ["O", 0.2642, 0.7488, 0.5663], ["Al", 0.3116, 0.0496, 0.9068], ["O", 0.3285, 0.2709, 0.726], ["Si", 0.9128, 0.3058, 0.9169], ["O", 0.2811, 0.2582, 0.8262], ["O", 0.2167, 0.8001, 0.731], ["O", 0.7978, 0.1141, 0.8213], ["O", 0.2314, 0.7582, 0.6465], ["Si", 0.582, 0.3851, 0.8052], ["O", 0.9568, 0.681, 0.9511], ["O", 0.9162, 0.4539, 0.8984], ["O", 0.9528, 0.1948, 0.8841], ["Al", 0.498, 0.5919, 0.7153], ["Al", 0.3361, 0.3158, 0.4932], ["Al", 0.4773, 0.8882, 0.8387], ["Si", 0.7964, 0.2975, 0.7424], ["O", 0.4586, 0.7338, 0.5103], ["Al", 0.2402, 0.4051, 0.7073], ["O", 0.0224, 0.2733, 0.5159], ["O", 0.0328, 0.4781, 0.585], ["Al", 0.5329, 0.9613, 0.7658], ["Al", 0.6457, 0.133, 0.8382], ["O", 0.754, 0.6588, 0.8897], ["O", 0.1999, 0.9417, 0.8036], ["O", 0.4755, 0.1189, 0.581], ["O", 0.9901, 0.0058, 0.8336], ["O", 0.3138, 0.6991, 0.9033], ["O", 0.9464, 0.1747, 0.6699], ["O", 0.4698, 0.0807, 0.7401], ["O", 0.3297, 0.5465, 0.7089], ["Al", 0.3164, 0.3208, 0.7785], ["O", 0.1473, 0.5719, 0.8798], ["O", 0.2706, 0.8021, 0.4565], ["O", 0.7782, 0.9913, 0.6976], ["Si", 0.0363, 0.366, 0.7791], ["O", 0.6152, 0.4918, 0.8368], ["O", 0.1201, 0.2423, 0.5974], ["O", 0.5211, 0.5346, 0.4595], ["Si", 0.4039, 0.7851, 0.5548], ["O", 0.7823, 0.6726, 0.7315], ["O", 0.6843, 0.7362, 0.4589], ["O", 0.0344, 0.0509, 0.4601], ["Si", 0.1826, 0.8121, 0.603], ["O", 0.6542, 0.8658, 0.7563], ["Al", 0.0017, 0.5325, 0.8593], ["O", 0.4395, 0.1995, 0.5108], ["O", 0.8053, 0.2692, 0.458], ["O", 0.2216, 0.4908, 0.9512], ["Al", 0.107, 0.1567, 0.4907], ["Al", 0.3653, 0.0846, 0.5423], ["O", 0.4235, 0.8557, 0.7885], ["O", 0.0374, 0.7909, 0.5991], ["Al", 0.4341, 0.7948, 0.9115], ["O", 0.1779, 0.073, 0.8727], ["Al", 0.2877, 0.7058, 0.6913], ["Al", 0.8579, 0.0524, 0.8675], ["O", 0.6261, 0.131, 0.4298], ["O", 0.8682, 0.8716, 0.9876], ["Si", 0.6974, 0.4666, 0.5543], ["Al", 0.59, 0.6458, 0.4892], ["Al", 0.9198, 0.0519, 0.7043], ["O", 0.4759, 0.9654, 0.4556], ["O", 0.9716, 0.4623, 0.4603], ["O", 0.1347, 0.3746, 0.6724], ["O", 0.7784, 0.4872, 0.9634], ["O", 0.5492, 0.2668, 0.8373], ["Al", 0.126, 0.2237, 0.8537], ["Al", 0.1352, 0.9438, 0.7124], ["Si", 0.3736, 0.1333, 0.7065], ["Al", 0.3941, 0.86, 0.4809], ["O", 0.8521, 0.1601, 0.7481], ["O", 0.3723, 0.3699, 0.438], ["Al", 0.1084, 0.3669, 0.5565], ["Si", 0.6831, 0.7246, 0.764], ["O", 0.6988, 0.3382, 0.7788], ["Al", 0.0379, 0.2914, 0.642], ["Al", 0.8963, 0.3554, 0.4908], ["O", 0.2019, 0.1013, 0.533], ["Al", 0.2689, 0.812, 0.7832], ["O", 0.3896, 0.3637, 0.9845], ["O", 0.4484, 0.7303, 0.6877], ["O", 0.392, 0.1798, 0.9006], ["O", 0.2506, 0.6986, 0.8206], ["O", 0.7314, 0.7192, 0.816], ["Al", 0.7943, 0.0647, 0.5842], ["Si", 0.23, 0.4561, 0.9034], ["Al", 0.3992, 0.2895, 0.8647], ["O", 0.4887, 0.7666, 0.5936], ["Si", 0.6834, 0.1608, 0.936], ["O", 0.8032, 0.9225, 0.6137], ["Al", 0.5397, 0.1003, 0.6302], ["O", 0.6872, 0.099, 0.8893], ["O", 0.8142, 0.4126, 0.5301], ["O", 0.5957, 0.3563, 0.5576], ["O", 0.1405, 0.3437, 0.8891], ["Al", 0.7185, 0.9129, 0.6589], ["O", 0.3627, 0.4364, 0.8829], ["O", 0.9868, 0.3016, 0.9593], ["O", 0.2481, 0.3802, 0.5302], ["O", 0.8713, 0.5865, 0.6611], ["O", 0.1998, 0.9639, 0.602], ["O", 0.4532, 0.4032, 0.7818], ["O", 0.5305, 0.7562, 0.866], ["O", 0.1246, 0.6261, 0.4311], ["O", 0.7705, 0.2781, 0.9274], ["Al", 0.9415, 0.0949, 0.7879], ["Al", 0.6288, 0.6371, 0.8528], ["Si", 0.1264, 0.9552, 0.8452], ["O", 0.3941, 0.9296, 0.8822], ["O", 0.0154, 0.4568, 0.8156], ["O", 0.8904, 0.3473, 0.6291], ["O", 0.1747, 0.396, 0.7602], ["O", 0.4398, 0.1664, 0.6644], ["O", 0.0201, 0.9401, 0.6727], ["Al", 0.5279, 0.7855, 0.644], ["O", 0.7441, 0.0502, 0.9612], ["O", 0.281, 0.9807, 0.9531], ["Al", 0.8487, 0.5818, 0.9299], ["O", 0.9629, 0.0499, 0.5857], ["O", 0.6835, 0.7524, 0.6613], ["Al", 0.7985, 0.246, 0.6557], ["O", 0.9528, 0.6813, 0.8494], ["O", 0.3855, 0.9259, 0.533], ["Al", 0.1194, 0.0893, 0.5806], ["O", 0.0206, 0.0099, 0.7468], ["O", 0.8713, 0.8809, 0.4346], ["O", 0.132, 0.8344, 0.8742], ["O", 0.0444, 0.2274, 0.8025], ["Al", 0.5795, 0.2057, 0.5447], ["O", 0.9244, 0.3781, 0.7473], ["O", 0.8233, 0.8919, 0.872], ["O", 0.6419, 0.5855, 0.5325], ["O", 0.6244, 0.5414, 0.6882], ["O", 0.7061, 0.1083, 0.5438], ["Al", 0.9654, 0.9154, 0.6209], ["O", 0.6243, 0.6304, 0.9931]]}, "definitions": "The barrier for holes is the channel's valence edge less the insulator's, and that for electrons is the insulator's conduction edge less the channel's. By our own rule, the glass's valence edge passes over one filled level for every 20 anions, which in oxides usually puts it 0.2 to 0.7 eV under the highest, and with nitrogen can put it further. Its conduction edge passes over up to as many empty levels that are spread over fewer than ten atoms.", "run_times": ["r²SCAN and HSE06 on the channel's crystal in our DFT code (8 atoms): 26 s on 16 vCPUs (Intel Xeon).", "melt, quench and vibrations of the glass with PET-MAD, 6 runs (122 atoms): 1,939 to 2,261 s each on 4 vCPUs (AMD EPYC, Intel Xeon).", "r²SCAN relaxation of the glass in our DFT code, 6 runs (122 atoms): 97 to 336 s each on 16 vCPUs (AMD EPYC, Intel Xeon).", "levels of the glass in our DFT code, once with HSE06 and twice with dielectric-dependent PBE0, 6 runs (122 atoms): 254 to 381 s each on 16 vCPUs (Intel Xeon).", "melt and quench of the insulator on the channel with PET-MAD, 10 runs (239 atoms): 559 to 1,452 s each on 16 vCPUs (AMD EPYC, Intel Xeon).", "r²SCAN relaxation of the stack in our DFT code, 10 runs (239 atoms): 75 to 259 s each on 16 vCPUs (AMD EPYC, Intel Xeon)."]}